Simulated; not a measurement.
{"material": "amorphous SiO₂/largely crystalline HfO₂ with an oxide layer of 50% Ag and 50% V", "family": "dipole layers between amorphous silica and largely crystalline hafnia", "design": {"dopant": "Ag", "codopant": "V", "share": 50}, "added_cations_1e14_per_cm2": {"Ag": 3.63, "V": 3.63}, "method": "Learned potentials made this structure. NEP89 quenched the two films, and PET-MAD relaxed them, and then, with every mass set to 25 u, melted the middle of the stack at 5000 K, held it at 3200 K for 4.5 ps, cooled it to 1400 K in 9 ps and then to 100 K, and relaxed it. r²SCAN at 500 eV (PAW, Γ point, dipole correction) then relaxed it for up to 12 steps, towards 0.12 eV/Å. Atoms tagged 0 stayed where the potentials put them, and those tagged 2 moved as one body. The undoped stacks' and crystalline oxides' values were calculated beforehand in the DFT code, with the same PAW files. A threshold shift is the vacuum step of a blank, which is the same stack with a layer of HfO₂, less this stack's.", "check_against_measurements": "This method missed its check: for six elements, differences between mean shifts were 0.32 V off, where 0.25 was allowed and predicting no change gives 0.44. That supports a large change's direction, and not its size. The other quantities are unchecked. No measured shift was compared for Ag. No measured shift was compared for V.", "limits": "There is no silicon channel, gate metal or fixed charge, and the layer was put at the interface by hand. The potentials have no explicit long-range electrostatics. PET-MAD's energies favour large dipoles more than r²SCAN's do, so it probably exaggerates differences between layers. The slab's free faces can set its gap. The melt's height is fixed by an assumed volume for each oxide, which the added thickness mostly repeats.", "note": "This is one small glass. Its step scatters from glass to glass by 0.6 to 1.2 V, depending on the layer, so only the mean of many is a prediction. A state's shares are as the DFT code divides it among the atoms, and another division would give other shares.", "zero_of_the_shifts": "The blank only adds HfO₂ to HfO₂, which should shift nothing, yet its vacuum step lies 0.26 ± 0.05 V from that of the stack with no layer, for an unknown cause. So the zero of these shifts is unsure by about that much, and those from the blank were mostly more negative than the measured ones.", "threshold_shift_of_all_cells_V": {"mean": -0.588, "standard_error": 0.077, "cells": 123, "mean_from_the_stack_with_no_layer": -0.32}, "r2SCAN": {"vacuum_step_hafnia_less_silica_eV": -1.08, "slab_gap_eV": 1.745, "highest_filled_state_shares": {"Si": 0.0, "O": 0.37, "Hf": 0.02, "Ag": 0.58, "V": 0.03}, "lowest_empty_state_shares": {"Si": 0.0, "O": 0.26, "Hf": 0.04, "Ag": 0.01, "V": 0.69}, "threshold_shift_V": -0.187, "largest_force_left_eV_per_angstrom": 0.105, "dopants": {"Ag": {"effective_coordination_number": 3.29, "oxygen_bond_angstrom": 2.304, "share_of_its_oxygens_on_Si": 0.17, "share_of_its_oxygens_on_Hf": 0.75}, "V": {"effective_coordination_number": 4.09, "oxygen_bond_angstrom": 1.75, "share_of_its_oxygens_on_Si": 0.18, "share_of_its_oxygens_on_Hf": 0.71}}, "Si_O_Si_bridges": 45, "oxygens_on_one_Si": 6, "O_O_bonds": 0}, "structure_from_the_learned_potentials": {"cell_angstrom": [10.5, 10.5, 29.0], "elements": "Si O Si O O O O O O Si O O Si O O O Si O O O Si O O O Si O O O O O Si O Si Si Si Si Si Si O O O O O Si Si O O O Si O O Si O Si Si O O Si O Si O O O O Si O O O O O Si O O O O Hf O O O O Hf O O Hf O Hf Hf O O O O O Hf O Hf O Hf O Hf Hf Hf O Hf O Hf O Hf O Hf O O Hf O O Hf O Hf O O O O O O Hf Hf Hf Hf O O O O Hf O O O O O O O O O Hf O O Ag O V O O O Ag O V Ag V V O O O O O Ag O O", "tags": "11010110011110111000000011111010111100011100100100101001100110111001000112222112122212121111211211121212221122211211221112111221122222221111221211111111111111111111", "positions_angstrom": [[7.37, 3.688, 13.214], [8.543, 2.652, 12.576], [9.562, 9.841, 6.491], [0.055, 8.862, 12.298], [8.583, 8.67, 5.883], [7.521, 3.628, 14.824], [3.593, 3.564, 11.375], [3.155, 3.699, 8.046], [9.185, 4.072, 5.786], [1.615, 5.291, 13.012], [3.198, 0.135, 9.9], [10.042, 0.644, 11.078], [7.606, 8.173, 9.727], [2.905, 9.26, 7.779], [3.41, 8.046, 10.188], [5.813, 3.274, 10.015], [2.619, 9.222, 9.39], [1.441, 1.63, 7.482], [7.373, 2.01, 5.966], [2.531, 6.176, 7.496], [7.741, 3.559, 6.417], [5.068, 5.57, 7.776], [2.299, 7.861, 5.556], [6.284, 1.317, 8.237], [3.328, 0.547, 11.442], [1.422, 2.903, 9.787], [9.056, 8.808, 10.073], [7.965, 1.862, 10.185], [5.724, 9.939, 13.179], [8.574, 0.166, 7.508], [6.842, 9.397, 12.141], [7.752, 3.458, 8.073], [3.617, 6.67, 11.037], [6.942, 2.515, 9.131], [5.04, 2.862, 11.393], [8.64, 1.347, 11.544], [7.122, 0.737, 6.981], [2.515, 6.272, 5.878], [0.587, 4.054, 7.502], [1.804, 9.363, 14.631], [2.649, 4.551, 14.008], [3.46, 5.561, 9.879], [2.121, 0.061, 5.578], [1.067, 1.28, 5.913], [6.752, 6.519, 11.879], [4.037, 5.784, 5.402], [10.129, 0.573, 5.578], [1.061, 9.223, 9.852], [3.575, 5.255, 8.33], [0.416, 9.106, 7.003], [4.775, 1.27, 11.494], [7.108, 8.424, 6.582], [7.403, 5.246, 12.656], [5.492, 5.781, 6.216], [1.964, 9.177, 6.453], [6.535, 9.139, 10.55], [5.115, 6.521, 11.714], [1.657, 3.068, 8.218], [7.347, 8.009, 8.142], [2.046, 3.052, 11.265], [7.433, 6.695, 10.406], [6.373, 9.893, 6.423], [2.455, 6.433, 12.152], [1.094, 4.109, 12.002], [10.31, 9.528, 10.83], [0.985, 2.749, 5.204], [1.237, 5.369, 5.33], [0.928, 9.418, 17.182], [6.233, 7.219, 5.95], [6.572, 4.59, 5.889], [0.334, 4.105, 5.901], [7.177, 7.887, 12.721], [4.073, 6.971, 20.184], [2.423, 8.287, 21.976], [0.66, 3.354, 23.791], [4.172, 7.174, 22.262], [5.917, 5.767, 21.777], [8.049, 6.055, 16.235], [4.168, 1.751, 20.131], [7.676, 0.547, 23.728], [2.566, 0.535, 19.69], [4.168, 3.358, 23.789], [0.666, 0.545, 23.734], [4.165, 1.923, 22.264], [2.981, 1.214, 17.852], [0.672, 7.171, 22.269], [9.522, 5.924, 19.647], [7.663, 3.356, 23.787], [10.109, 9.205, 19.416], [1.5, 5.666, 16.216], [2.19, 9.1, 19.38], [0.301, 5.813, 13.801], [9.414, 4.506, 23.364], [9.544, 1.62, 17.944], [6.048, 0.561, 19.566], [2.41, 0.51, 21.779], [5.733, 5.898, 19.541], [0.535, 4.497, 19.825], [7.755, 4.215, 16.796], [2.414, 4.506, 23.364], [2.351, 5.526, 19.622], [5.915, 3.038, 21.969], [10.177, 6.139, 15.695], [4.164, 5.797, 23.73], [0.662, 1.92, 22.262], [4.178, 8.606, 23.791], [2.363, 3.855, 15.84], [0.738, 6.979, 20.168], [5.917, 4.507, 23.358], [7.671, 8.606, 23.789], [5.922, 8.29, 21.967], [4.374, 3.018, 18.185], [7.674, 1.704, 20.209], [9.415, 5.766, 21.783], [9.201, 0.552, 19.547], [3.576, 9.095, 17.076], [9.425, 9.759, 23.36], [9.425, 8.288, 21.975], [9.941, 0.128, 14.338], [2.139, 1.555, 11.905], [2.47, 7.008, 18.23], [0.676, 8.603, 23.796], [3.957, 0.321, 15.024], [2.284, 0.216, 16.201], [0.137, 3.238, 18.251], [7.667, 1.922, 22.258], [5.924, 9.756, 23.359], [7.631, 6.658, 20.032], [7.587, 9.93, 18.972], [5.919, 0.514, 21.777], [7.663, 5.799, 23.736], [7.671, 7.173, 22.263], [4.168, 0.547, 23.732], [2.413, 3.034, 21.979], [9.42, 0.513, 21.772], [2.408, 5.762, 21.781], [9.86, 8.052, 15.064], [2.154, 3.815, 18.044], [0.748, 1.548, 19.944], [4.509, 8.059, 14.542], [0.666, 5.795, 23.741], [2.423, 9.756, 23.364], [4.518, 9.673, 19.467], [9.414, 3.041, 21.97], [9.85, 2.314, 14.748], [9.926, 4.061, 16.39], [0.155, 9.206, 14.058], [5.867, 1.744, 18.033], [5.924, 3.194, 12.693], [8.852, 4.321, 18.602], [2.97, 7.05, 15.619], [1.511, 2.011, 15.745], [4.204, 9.58, 13.897], [7.762, 8.082, 17.766], [3.889, 8.28, 18.497], [0.738, 8.363, 18.508], [10.134, 6.95, 17.868], [4.157, 4.515, 19.602], [7.897, 0.098, 12.263], [6.178, 4.537, 18.04], [4.203, 3.566, 16.309], [6.313, 7.143, 15.427], [5.371, 7.349, 18.095], [3.252, 9.742, 12.408]]}, "structure_after_r2SCAN": {"cell_angstrom": [10.5, 10.5, 29.0], "elements": "Si O Si O O O O O O Si O O Si O O O Si O O O Si O O O Si O O O O O Si O Si Si Si Si Si Si O O O O O Si Si O O O Si O O Si O Si Si O O Si O Si O O O O Si O O O O O Si O O O O Hf O O O O Hf O O Hf O Hf Hf O O O O O Hf O Hf O Hf O Hf Hf Hf O Hf O Hf O Hf O Hf O O Hf O O Hf O Hf O O O O O O Hf Hf Hf Hf O O O O Hf O O O O O O O O O Hf O O Ag O V O O O Ag O V Ag V V O O O O O Ag O O", "tags": "11010110011110111000000011111010111100011100100100101001100110111001000112222112122212121111211211121212221122211211221112111221122222221111221211111111111111111111", "positions_angstrom": [[7.449, 3.727, 13.179], [8.602, 2.691, 12.513], [9.562, 9.841, 6.491], [0.133, 8.952, 12.272], [8.583, 8.67, 5.883], [7.649, 3.706, 14.781], [3.646, 3.622, 11.362], [3.155, 3.699, 8.046], [9.185, 4.072, 5.786], [1.695, 5.421, 12.943], [3.204, 0.211, 9.858], [10.109, 0.698, 10.986], [7.673, 8.209, 9.706], [2.905, 9.26, 7.779], [3.54, 8.118, 10.142], [5.858, 3.325, 10.002], [2.674, 9.264, 9.383], [1.441, 1.63, 7.482], [7.373, 2.01, 5.966], [2.531, 6.176, 7.496], [7.741, 3.559, 6.417], [5.068, 5.57, 7.776], [2.299, 7.861, 5.556], [6.284, 1.317, 8.237], [3.374, 0.619, 11.398], [1.442, 2.936, 9.794], [9.127, 8.844, 10.025], [7.962, 1.831, 10.164], [5.816, 10.047, 13.089], [8.574, 0.166, 7.508], [6.936, 9.437, 12.107], [7.752, 3.458, 8.073], [3.694, 6.74, 10.99], [6.95, 2.513, 9.127], [5.094, 2.922, 11.384], [8.711, 1.374, 11.503], [7.122, 0.737, 6.981], [2.515, 6.272, 5.878], [0.587, 4.054, 7.502], [1.96, 9.566, 14.548], [2.758, 4.706, 13.919], [3.469, 5.605, 9.868], [2.121, 0.061, 5.578], [1.067, 1.28, 5.913], [6.82, 6.554, 11.844], [4.037, 5.784, 5.402], [10.129, 0.573, 5.578], [1.126, 9.221, 9.843], [3.575, 5.255, 8.33], [0.416, 9.106, 7.003], [4.82, 1.334, 11.44], [7.108, 8.424, 6.582], [7.465, 5.279, 12.609], [5.492, 5.781, 6.216], [1.964, 9.177, 6.453], [6.614, 9.186, 10.522], [5.186, 6.555, 11.662], [1.657, 3.068, 8.218], [7.347, 8.009, 8.142], [2.095, 3.119, 11.259], [7.522, 6.738, 10.391], [6.373, 9.893, 6.423], [2.517, 6.566, 12.091], [1.163, 4.211, 11.97], [10.371, 9.576, 10.79], [0.985, 2.749, 5.204], [1.237, 5.369, 5.33], [1.13, 9.611, 17.062], [6.233, 7.219, 5.95], [6.572, 4.59, 5.889], [0.334, 4.105, 5.901], [7.233, 7.924, 12.696], [4.277, 7.246, 20.072], [2.637, 8.549, 21.863], [0.874, 3.616, 23.678], [4.386, 7.436, 22.15], [6.131, 6.029, 21.664], [8.201, 6.185, 16.135], [4.378, 2.028, 20.008], [7.89, 0.809, 23.615], [2.786, 0.779, 19.583], [4.382, 3.62, 23.676], [0.88, 0.807, 23.621], [4.379, 2.185, 22.151], [3.176, 1.435, 17.743], [0.886, 7.433, 22.156], [9.72, 6.162, 19.537], [7.878, 3.619, 23.674], [10.296, 9.436, 19.273], [1.666, 5.863, 16.128], [2.381, 9.351, 19.283], [0.398, 5.974, 13.728], [9.628, 4.768, 23.251], [9.742, 1.84, 17.848], [6.256, 0.836, 19.454], [2.624, 0.772, 21.666], [5.946, 6.17, 19.427], [0.752, 4.762, 19.735], [7.945, 4.356, 16.739], [2.628, 4.768, 23.251], [2.556, 5.786, 19.518], [6.13, 3.3, 21.856], [10.336, 6.322, 15.635], [4.378, 6.06, 23.617], [0.876, 2.182, 22.149], [4.392, 8.868, 23.678], [2.544, 4.043, 15.763], [0.941, 7.238, 20.052], [6.131, 4.77, 23.245], [7.885, 8.868, 23.676], [6.136, 8.552, 21.854], [4.586, 3.287, 18.096], [7.886, 1.961, 20.094], [9.629, 6.028, 21.67], [9.397, 0.776, 19.451], [3.788, 9.332, 16.981], [9.639, 10.021, 23.247], [9.639, 8.55, 21.863], [10.098, 0.32, 14.245], [2.197, 1.622, 11.907], [2.679, 7.259, 18.111], [0.89, 8.865, 23.683], [4.122, 0.507, 14.902], [2.478, 0.428, 16.102], [0.346, 3.448, 18.207], [7.881, 2.184, 22.145], [6.138, 10.018, 23.246], [7.842, 6.919, 19.911], [7.772, 10.183, 18.866], [6.133, 0.776, 21.664], [7.877, 6.061, 23.623], [7.886, 7.435, 22.15], [4.382, 0.809, 23.62], [2.627, 3.296, 21.866], [9.634, 0.775, 21.66], [2.622, 6.024, 21.668], [10.018, 8.253, 15.044], [2.352, 4.029, 17.947], [0.953, 1.814, 19.837], [4.654, 8.199, 14.484], [0.88, 6.057, 23.628], [2.637, 10.018, 23.252], [4.704, 9.955, 19.37], [9.628, 3.303, 21.858], [10.017, 2.472, 14.73], [10.107, 4.243, 16.32], [0.3, 9.381, 14.004], [6.088, 2.025, 17.921], [5.988, 3.23, 12.684], [9.055, 4.537, 18.536], [3.117, 7.23, 15.51], [1.706, 2.207, 15.639], [4.302, 9.709, 13.829], [7.975, 8.363, 17.578], [4.098, 8.538, 18.41], [0.948, 8.582, 18.401], [10.321, 7.173, 17.764], [4.356, 4.798, 19.498], [8.043, 0.088, 12.24], [6.384, 4.778, 17.976], [4.393, 3.809, 16.21], [6.462, 7.273, 15.319], [5.578, 7.612, 17.994], [3.346, 9.799, 12.336]]}, "run_times": ["melt and quench of 2 cells with the learned potential PET-MAD, 64 runs (164 atoms): 2,254 to 5,257 s each on 4 vCPUs (AMD EPYC, Intel Xeon).", "r²SCAN relaxation, 126 runs (164 atoms): 85 to 1,202 s each on 16 vCPUs (AMD EPYC, Intel Xeon).", "HSE06 single point, 4 runs (164 atoms): 884 to 1,703 s each on 16 vCPUs (Intel Xeon)."]}